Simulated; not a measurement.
{"formula": "Ba3SnO5", "space_group": "I4/mcm", "property": "refractive index and optical absorption", "method": {"name": "r²SCAN by independent particles, moved to HSE06's gap, without excitons, local fields, phonons or spin–orbit coupling", "program": "dft", "known_error": "In our tests on 54 crystals with direct gaps over 1.2 eV, it missed the refractive index measured below the gap by 3% on average, while Abbe numbers were about a quarter too high, and absorption near the edge was often only half the measured."}, "notes": ["The onsets share the error of HSE06's gap. In our tests on 31 oxides and halides of Zn, Cd, Ga, In, Ge, Sn or Sb, HSE06's gap was nearly always narrower than the measured one, by 0.55 eV on average.", "The remaining notes are on the crystal's structure and ground state.", "The gap of an oxide of Zn, Cd, In or tetravalent Sn in r²SCAN is often half the real one."], "values": {"refractive_index_at_long_wavelengths": 1.92, "electronic_permittivity": 3.7, "refractive_index_at_589_nm": 1.96, "refractive_index_at_589_nm_by_polarisation": {"across c": 1.96, "along c": 1.97}, "birefringence_at_long_wavelengths": 0.006, "birefringence_at_589_nm": 0.006, "abbe_number": 31, "onset_of_direct_absorption_at_1_per_μm_eV": 4.03, "onset_above_band_gap_eV": 1.13, "onset_of_direct_absorption_at_10_per_μm_eV": 5.38, "direct_absorption_at_589_nm_per_μm": 0, "efficiency_of_an_ideal_solar_cell_0.5_μm_thick_by_direct_absorption_percent": 1.1}, "structure": {"cell": {"a": 7.317, "c": 12.409}, "sites": [["Ba", "4a", 0, 0, 0.25], ["Ba", "8h", 0.1812, 0.6812, 0], ["Sn", "4b", 0, 0.5, 0.25], ["O", "4c", 0, 0, 0], ["O", "16l", 0.1474, 0.6474, 0.3481]], "relaxed_in": "r²SCAN", "starting_structure": "a calculated one from the Alexandria database"}, "ground_state": {"method": "r²SCAN", "program": "dft", "energy_above_hull_meV_per_atom": 111, "magnetic_order": "none"}, "notes_on_the_results": {"notes": ["Every transition is moved up by 0.95 eV, which makes the least direct gap 2.90 eV, as in HSE06. That is also its band gap.", "The transition across r²SCAN's least direct gap, at Γ, is weak: its Kane energy 2|p|²/m is 0.10 eV, as a mean over polarisations (0.15 across c and 0.00 along c). That is summed over the 2 transitions within about 0.03 eV of the lowest. The first transition at that point whose mean Kane energy is 1 eV or more lies 2.07 eV higher.", "Direct absorption that is under 1 per μm, but can still matter in a thick piece, begins at the least direct gap of 2.90 eV.", "Some polarisation reaches 1 per μm at 4.02 eV, and at 4.26 eV all of them do, a spread of 0.23 eV. By axis, it is first reached at 4.02 eV across c and 4.26 eV along c.", "Up to 10 eV, the mean ε₂, smoothed, has peaks of 3.5 at 6.3 eV and 4.9 at 8.1 eV.", "Sunlight (AM1.5G) offers 2.5 mA/cm² above the band gap of 2.90 eV, of which a film 500 nm thick on a mirror, with no reflection at its front, absorbs 0.5. With only the radiative loss of a perfect absorber with that gap, a film's efficiency would be 1.1%."]}, "run_times": {"this_property": ["HSE06 single point with band energies (18 atoms, 32 k-points, bands at 1 k-point): 22 s on 16 vCPUs (AMD EPYC).", "r²SCAN single point with independent-particle optics, 2 runs (18 atoms, 75 k-points): 21 s (1 k-point for the optics, 59 empty bands) and 12 min (96 empty bands) on 4 vCPUs (AMD EPYC).", "Together these used 55 vCPU-minutes."]}}